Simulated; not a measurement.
{"formula": "Fe2Rh5Pt5", "space_group": "C2/m", "property": "relaxed structure and formation energy", "method": {"name": "r²SCAN", "program": "dft", "known_error": "On magnetic metals in our tests, it missed measured formation enthalpies by 0.08 eV per atom and volumes by 2% on average. Its competing phases and elements may have used any of our builds. Put on one zero, their energies agreed within 0.13 meV per atom in nine of ten, but about one magnetic run in fifty ended in another state."}, "notes": ["A learned potential took the relaxation's first steps, and DFT finished it. No distortion of lower symmetry was looked for, except any that an order of spins or orbitals brings, so the crystal may be unstable against one.", "The values with spin–orbit coupling rest on a further run, with no atom moved and the spins started along c. All the others leave it out.", "The hull is built from a list of measured and predicted phases of these elements, in the same method. Most of those were relaxed by a learned potential and then loosely by DFT, which in a few left the potential's cell as it was.", "In our tests the cohesive energies of 22 transition metals missed by 0.4 eV per atom on average, and a compound carries its elements' errors in proportion.", "The states at the Fermi level are averaged over about 0.1 eV.", "A label such as Rh1 counts that element's sites, in the structure's order.", "The formation energy is relative to ferromagnetic bcc Fe, fcc Rh and fcc Pt.", "Our list of phases has no other structure of this formula, so none was compared.", "r²SCAN puts the magnetic metals Cr, Fe and Co too low in energy beside many of their compounds, so one that has been made can seem unstable, most of all where that element is among its competing phases. In our tests, the formation energies of CoSb, Co₂P, Zr₂Co, HfCo₂, FeGe, FeSi and Cr₃Si lay about 0.1 to 0.2 eV per atom above measured ones, but those of Pt's alloys with Cr or Fe (CrPt₃, FePt, FePt₃ and Fe₃Pt) lay about as far below.", "r²SCAN can give a metal moments that are too large, or that the real one lacks, and can choose the wrong order."], "structure": {"cell": {"a": 11.514, "b": 3.835, "c": 8.609, "beta": 116.14}, "sites": [["Fe", "4i", 0.0845, 0, 0.7493], ["Rh", "2a", 0, 0, 0], ["Rh", "4i", 0.1696, 0, 0.5036], ["Rh", "4i", 0.2568, 0, 0.2546], ["Pt", "2d", 0, 0.5, 0.5], ["Pt", "4i", 0.333, 0, 0.9989], ["Pt", "4i", 0.4193, 0, 0.7479]], "relaxed_in": "r²SCAN", "before_relaxation": {"source": "a calculated one from the Alexandria database", "space_group": "C2/m", "cell": {"a": 11.592, "b": 3.87, "c": 8.679, "beta": 116.2}, "sites": [["Fe", "4i", 0.0848, 0, 0.7507], ["Rh", "2a", 0, 0, 0], ["Rh", "4i", 0.1681, 0, 0.5029], ["Rh", "4i", 0.2564, 0, 0.2541], ["Pt", "2d", 0, 0.5, 0.5], ["Pt", "4i", 0.3329, 0, 0.9995], ["Pt", "4i", 0.4197, 0, 0.7484]]}}, "values": {"formation_energy_eV_per_atom": -0.162, "energy_above_hull_meV_per_atom": 27, "cohesive_energy_eV_per_atom": 5.57, "band_gap_eV": 0.0, "states_at_fermi_level_per_eV_per_atom": 0.88, "unenhanced_sommerfeld_coefficient_mJ_per_K2_per_mol_of_atoms": 2.08, "density_g_per_cm3": 15.58, "volume_Å3_per_atom": 14.22, "magnetic_order": "antiferromagnetic", "kind_of_order_is_decided_in_this_method": true, "net_moment_μB_per_formula_unit": 0.0, "formation_energy_with_spin_orbit_eV_per_atom": -0.159, "band_gap_with_spin_orbit_eV": 0.0, "states_at_fermi_level_with_spin_orbit_per_eV_per_atom": 0.9, "dimensions_of_bonding": 3, "is_polar": false, "nearest_neighbours_Å": {"Fe–Rh": 2.66, "Rh–Pt": 2.66, "Pt–Pt": 2.68, "Rh–Rh": 2.68}, "neighbours": {"Fe": "5 Rh at 2.66 to 2.77 Å and 7 Pt (2 at 2.70, 3 at 2.72 and 2 at 2.73 Å) [cuboctahedron]", "Rh1": "8 Pt (4 at 2.71 and 4 at 2.73 Å), 2 Fe at 2.73 Å and 2 Rh at 2.80 Å [cuboctahedron]", "Rh2": "5 Rh (2 at 2.68, 2 at 2.69 and 1 at 2.74 Å), 2 Fe at 2.69 and 2.77 Å and 5 Pt (1 at 2.71 and 4 at 2.73 Å) [cuboctahedron]", "Rh3": "2 Fe at 2.66 Å, 6 Pt at 2.66 to 2.78 Å and 4 Rh (2 at 2.68, 1 at 2.74 and 1 at 2.80 Å) [cuboctahedron]", "Pt1": "6 Rh (2 at 2.66 and 4 at 2.73 Å), 2 Pt at 2.68 Å and 4 Fe at 2.72 Å [cuboctahedron]", "Pt2": "5 Rh (1 at 2.70, 2 at 2.71 and 2 at 2.74 Å), 4 Pt (2 at 2.71, 1 at 2.72 and 1 at 2.75 Å) and 3 Fe (1 at 2.72 and 2 at 2.73 Å) [cuboctahedron]", "Pt3": "3 Pt (1 at 2.68, 1 at 2.72 and 1 at 2.75 Å), 2 Fe at 2.70 Å and 7 Rh (1 at 2.71, 4 at 2.73 and 2 at 2.78 Å) [cuboctahedron]"}, "shortest_distances_of_other_pairs_Å": {"Fe–Fe": 3.84}, "lowest_mixture_of_other_formulas": [{"formula": "FePt3", "space_group": "Pm-3m", "share_of_atoms": 0.333, "formation_energy_eV_per_atom": -0.297, "structure_is_from": "the Materials Project"}, {"formula": "FeRhPt2", "space_group": "P4/mmm", "share_of_atoms": 0.333, "formation_energy_eV_per_atom": -0.27, "structure_is_from": "OQMD"}, {"formula": "Rh", "share_of_atoms": 0.333}], "energy_above_that_mixture_meV_per_atom": 27}, "run_times": {"relaxation_and_ground_state": ["The learned potential PET-OMat, first guess at the structure, which DFT may not use (12 atoms): 8 s on 4 vCPUs (AMD EPYC).", "r²SCAN single point, 2 runs (12 atoms): 9 s (60 k-points, spin-polarised) and 18 s (216 k-points, light settings) on 4 vCPUs (AMD EPYC).", "r²SCAN single point, 20 runs (spin-polarised): from 11 s (12 atoms, 240 k-points, light settings) to 75 s (24 atoms, 324 k-points) on 16 vCPUs (AMD EPYC), summing to 8.8 min.", "r²SCAN relaxation, 3 runs (spin-polarised): from 27 s (12 atoms, 240 k-points, 5 steps) to 1.7 min (24 atoms, 324 k-points, 3 steps) on 16 vCPUs (AMD EPYC), summing to 3.2 min.", "r²SCAN single point with band energies (24 atoms, 324 k-points, bands at 177 k-points, spin-polarised): 2.8 min on 16 vCPUs (AMD EPYC).", "r²SCAN single point with density of states (24 atoms, 100 k-points, 800-point k-mesh for the density of states, spin-polarised): 1.7 min on 16 vCPUs (AMD EPYC).", "r²SCAN+SOC single point with density of states (24 atoms, 100 k-points, 800-point k-mesh for the density of states): 3.9 min on 16 vCPUs (AMD EPYC).", "Together these used 5.5 vCPU-hours."]}}